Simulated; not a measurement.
{"formula": "SrMnO3", "space_group": "P6_3/mmc", "property": "surface energy and band edges", "of": {"face": "(1 0 -1 2)", "termination": "half a plane of O, with Mn at 0.20 Å beneath it as cut"}, "method": {"name": "r²SCAN+U (U = 1.7 eV on Mn) on a slab, with HSE06 for the band edges that are marked so", "program": "dft", "known_error": "Magnets with a gap are untested, and on ten faces of other crystals ionisation energies were on average 0.8 eV too low in r²SCAN and 0.4 eV off in HSE06, and up to 1.7 and 1.1 too low. No slab in those tests had a U."}, "notes": ["Those differ slightly, which adds to the error of any difference between the runs, and can by itself fail a check.", "The slab was started in the crystal's magnetic order, and no other was tried at the face.", "The band edges are the crystal's own, and leave out the face's states in the gap.", "The moments are sizes, for each element's outermost atoms, however deep those lie. Each is within a sphere whose radius is about 0.4 of its atom's shortest bond, so a change in that bond at the face changes the value by that alone.", "The cut leaves half of one plane on each side, and a face that ends in a whole plane can have very different values.", "The cut breaks 28.0 Sr–O (2.72 to 2.84 Å) and 8.4 Mn–O (1.88 Å) bonds per nm², for the two new faces together.", "With a U, the d or f electrons at a face may have several states, and no other was sought.", "The slab is bare and stoichiometric. A learned potential (PET-OMat) chose its cut and starting positions, from which r²SCAN+U relaxed it, with its middle held. A reconstruction may have been missed.", "The remaining notes are on the crystal's structure and ground state.", "In our tests on oxides, the gap in r²SCAN with a U missed measured ones by 0.5 eV on average, and was about as often too wide as too narrow.", "r²SCAN+U can choose the wrong magnetic order, or give one to a crystal that really has none."], "caution": "Some of these results are doubtful; see the notes after them.", "structure": {"cell": {"a": 5.448, "c": 9.077}, "sites": [["Sr", "2a", 0, 0, 0], ["Sr", "2c", "1/3", "2/3", 0.25], ["Mn", "4f", "1/3", "2/3", 0.6131], ["O", "6g", 0.5, 0, 0], ["O", "6h", 0.8189, 0.6378, 0.25]], "relaxed_in": "r²SCAN+U (U = 1.7 eV on Mn)", "starting_structure": "a measured one from the Crystallography Open Database", "slab": {"atoms": 120, "thickness_A": 19.6, "surface_cell": {"a": 5.45, "b": 13.09, "gamma": 90.0}}}, "values": {"surface_energy_J_per_m2": 1.32, "ionisation_energy_eV": 6.2, "electron_affinity_eV": 3.87, "ionisation_energy_hse06_eV": 6.96, "electron_affinity_hse06_eV": 3.45, "gap_at_face_eV": 1.64, "filled_surface_states_above_valence_top_eV": 0.25, "empty_surface_states_below_conduction_bottom_eV": 0.45, "tensile_surface_stress_averaged_over_directions_N_per_m": 0.8, "outer_atoms_move_out_from_slab_middle_A": {"O": {"least": -0.3, "greatest": 0.35}}, "moment_within_spheres_of_topmost_atoms_μB": {"Mn": 2.3}, "their_moment_within_spheres_in_the_crystal_μB": {"Mn": 2.51}}, "ground_state": {"method": "r²SCAN+U", "program": "dft", "energy_above_hull_meV_per_atom": 0, "magnetic_order": "antiferromagnetic"}, "notes_on_the_results": {"notes": ["Relaxing moves O atoms by up to 1.4 Å, so the values are of a face that has rearranged, and may no longer end as it was cut.", "Relaxed in a learned potential, the crystal itself gains a little by distorting, which may have lowered this surface energy by up to 0.10 J/m².", "The surface stress isn't converged with thickness: a thinner slab gives 1.0 N/m."]}, "run_times": {"this_property": ["The learned potential PET-OMat, first guess at the structure, which DFT may not use (20 atoms): 8 s on 4 vCPUs (AMD EPYC).", "The learned potential PET-OMat, screening and relaxations of candidate slabs, 4 runs: from 87 s (at most 96 atoms, 1 face) to 10 min (at most 200 atoms, 8 faces) on 16 vCPUs (AMD EPYC), summing to 18 min.", "r²SCAN+U relaxation in a fixed cell (60 atoms, 6 k-points, spin-polarised, cell with vacuum, 6 steps): 2.9 min on 4 vCPUs (Intel Xeon 6975P-C).", "r²SCAN+U relaxation in a fixed cell, 5 runs (6 k-points, spin-polarised, cell with vacuum): from 65 s (60 atoms, 7 steps) to 4.8 min (120 atoms, 7 steps) on 16 vCPUs (AMD EPYC), summing to 15 min.", "r²SCAN+U single point, 7 runs (spin-polarised, cell with vacuum): from 39 s (60 atoms, 6 k-points) to 3.3 min (120 atoms, 8 k-points) on 16 vCPUs (AMD EPYC), summing to 12 min.", "r²SCAN+U single point, 4 runs (spin-polarised): from 26 s (20 atoms, 64 k-points) to 3.6 min (80 atoms, 8 k-points, cell with vacuum) on 4 vCPUs, summing to 5.8 min.", "r²SCAN+U single point (60 atoms, 8 k-points, spin-polarised, cell with vacuum): 5 s on one H100 GPU.", "r²SCAN+U single point with band energies, 3 runs (spin-polarised, cell with vacuum): from 5.8 min (100 atoms, 8 k-points, bands at 22 k-points) to 11 min (120 atoms, 8 k-points, bands at 22 k-points) on 16 vCPUs (AMD EPYC), summing to 25 min.", "r²SCAN+U single point with band energies (20 atoms, 48 k-points, bands at 1 k-point, spin-polarised): 21 s on 4 vCPUs (AMD EPYC).", "HSE06 single point with band energies (20 atoms, 48 k-points, bands at 2 k-points, spin-polarised): 81 s on 16 vCPUs (AMD EPYC).", "HSE06 single point (60 atoms, 6 k-points, spin-polarised, cell with vacuum): 62 min on 16 vCPUs (AMD EPYC).", "HSE06 single point (80 atoms, 3 k-points, spin-polarised, cell with vacuum): 45 min on 32 vCPUs (AMD EPYC).", "r²SCAN+U single point (100 atoms, 8 k-points, spin-polarised, cell with vacuum): 15 min on 16 vCPUs (AMD EPYC).", "HSE06 single point, unfinished (60 atoms, 6 k-points, spin-polarised, cell with vacuum): 5.0 h on 16 vCPUs (AMD EPYC).", "Together these used 144 vCPU-hours and 5 s of an H100.", "These runs were for 3 cuts of its faces together."]}}